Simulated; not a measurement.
{"formula": "Ba5Pd2Sn", "space_group": "I4/mcm", "property": "plasma frequency and Fermi velocity", "method": {"name": "r²SCAN", "program": "The DFT code and BoltzTraP2 26.3.1", "known_error": "In our tests on 28 metals, its plasma frequencies missed the measured ones by 13% in the median and were mostly too high, most of all in the magnets Fe and FeSn, at 1.7 and 2.6 times the measured."}, "notes": ["BoltzTraP2 interpolated the bands from 288 irreducible k-points. The sums over the Fermi surface are at 300 K, without spin–orbit coupling. The plasma frequency is Drude's, unscreened. All electrons are taken to have one mean free path λ, which isn't calculated. Correlations that make electrons heavier are left out.", "These are the figures of the magnetic order that is given, and can change much with that order."], "caution": "The crystal's structure or ground state is in some doubt; see the notes after the results.", "structure": {"cell": {"a": 8.75, "c": 15.824}, "sites": [["Ba", "4c", 0, 0, 0], ["Ba", "16l", 0.1701, 0.6701, 0.1378], ["Pd", "8h", 0.3833, 0.8833, 0], ["Sn", "4a", 0, 0, 0.25]], "relaxed_in": "r²SCAN", "starting_structure": "a calculated one from the Alexandria database"}, "values": {"plasma_frequency_eV": 1.53, "rms_fermi_velocity_1e5_m_per_s": 2.1, "resistivity_times_mean_free_path_1e-16_ohm_m2": 48.1, "lowest_plasma_frequency_eV": 1.2, "highest_plasma_frequency_eV": 1.67, "resistivity_times_mean_free_path_along_best_axis_1e-16_ohm_m2": 39.7, "resistivity_times_mean_free_path_along_worst_axis_1e-16_ohm_m2": 84.2, "spin_polarisation_of_current_percent": -29}, "ground_state": {"method": "r²SCAN", "program": "dft", "energy_above_hull_meV_per_atom": 21, "magnetic_order": "ferromagnetic", "kind_of_order_is_decided_in_this_method": false}, "notes_on_the_results": {"notes": ["The plasma frequency is 1.67 eV in the ab plane and 1.20 along c, with a root mean square of 1.53.", "The resistivity times λ is 39.7 × 10⁻¹⁶ Ω m² in the ab plane and 84.2 along c, with a harmonic mean of 48.1.", "The mean plasma frequency is 0.91 eV for the majority spin and 1.23 eV for the minority spin, which add in squares. In these sums the two spins have 0.32 and 0.45 states per eV and atom, with root-mean-square velocities of 1.95 and 2.20 × 10⁵ m/s. With one relaxation time, the current's spin polarisation is 29%, in favour of the minority spin.", "The remaining notes are on the crystal's structure and ground state.", "The magnetic order is undecided, since a rougher run with opposed spins, which are slight within the atomic spheres, ended near or below parallel spins and wasn't followed up. DFT often gives a metal weak moments that the real one lacks, so this one's may not be real."]}, "run_times": {"this_property": ["r²SCAN single point with band energies, 7 runs (16 atoms, 144 k-points, spin-polarised): from 32 s (bands at 20 k-points) to 2.4 min (bands at 320 k-points) on 16 vCPUs (AMD EPYC), summing to 10 min.", "BoltzTraP2, band interpolation and Boltzmann transport, 4 runs (16 atoms): from 5 s (13 bands, 20 irreducible k-points) to 6 s (14 bands, 288 irreducible k-points) on 4 vCPUs (AMD EPYC), summing to 21 s.", "Together these used 2.7 vCPU-hours."]}}